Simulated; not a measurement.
{"material": "W(110) on LaAlO₃(10−10) (rhombohedral perovskite structure)", "family": "metal films on oxides and halides", "design": {"metal": "W(110)", "substrate": "LaAlO3(10-10)"}, "interface": "W(110) on LaAlO₃(10−10) (rhombohedral perovskite structure)", "metal_structure": "bcc", "model": "A clean film on a clean face, at 0 K. It is strained to a common cell with at least six of its atoms to a layer, and never to a smaller one or a multiple of that, even where the two lattices match, so it usually meets the face at many different sites. The work of adhesion is the work to part them, or twice the metal's surface energy if that is less. The contact angle follows from it by the Young–Dupré equation.", "method": "r²SCAN+rVV10 with PAW at 450 eV, in the DFT code. The learned potential PET-MAD searched for the face's reconstruction and the film's placing, and DFT relaxed the lowest that it found, with the ceramic's lower half held and the film's outer layers rigid. There is no dipole correction. Each material's crystal and surface energy, and an insulator's band edges, were calculated once beforehand, and aren't among this design's timed runs.", "check_against_measurements": {"summary": "The work of adhesion was compared with published wetting, mostly read at second hand (Harding 1970, Ogino 1973, Li 1992, Gladkikh 2015, and others). Nearly all is of liquid drops, whose works were divided by 0.78, the median ratio of the liquids' measured tensions to the calculated surface energies. On 46 pairs, changes were 0.73 J/m² off, against 0.84 for predicting none, but changes of substrate alone were no better than predicting none, and Fe, Co and Ni on silica came out about 1 J/m² too low. So the least change is supported only for a change of metal. A single contact angle, fitted to all pairs, does better, at 0.60. Pairs that reacted in the laboratory were left out, though some are allowed here, such as Ti on MgO. The angle was not scored, and the height and the barrier are unchecked. Three pairs that were found later, on Y₂O₃ and BaTiO₃, were missed by 0.4 to 0.6 J/m², and leave those figures nearly as they are. Only 16 of the listed crystals were compared, so the rest are unchecked, as are films of Sb, Bi and compounds.", "properties": {"work of adhesion": {"bar": "missed, with an error in a change of 0.73 J/m² where at most 0.45 was allowed, and 73% of signs right where 80% were needed", "least_change_taken_as_resolved": "0.8 J/m²"}}, "failed": {"a work of adhesion's change between two substrates": "an error in a change of 0.68 J/m², against a bar of 0.45 and 0.60 for predicting no change"}}, "work_of_adhesion_J_per_m2": 1.67, "work_to_part_J_per_m2": 1.67, "work_to_part_before_sides_relax_J_per_m2": 3.2, "work_to_part_by_PET_MAD_J_per_m2": 1.11, "given_back_as_sides_relax_J_per_m2": {"film": 0.49, "ceramic": 1.04}, "contact_angle_degrees": 125, "metal_surface_energy_J_per_m2": 3.91, "ceramic_surface_energy_mean_of_both_faces_J_per_m2": 1.86, "first_layer_above_highest_ceramic_atom_angstrom": 1.49, "first_layer_to_nearest_ceramic_atom": {"W–O": {"least_angstrom": 2.04, "mean_angstrom": 2.61, "film_atoms": 10, "film_atoms_near_the_least": 5, "near_means_within_angstrom": 0.35}, "W–La": {"least_angstrom": 2.81, "mean_angstrom": 3.51, "film_atoms": 10, "film_atoms_near_the_least": 2, "near_means_within_angstrom": 0.35}, "W–Al": {"least_angstrom": 2.79, "mean_angstrom": 3.34, "film_atoms": 10, "film_atoms_near_the_least": 3, "near_means_within_angstrom": 0.35}}, "in_the_top_angstrom_of_a_cell_of_the_bare_face": "2 O and 2 La", "area_angstrom2": 70.0, "film_principal_strains": [0.035, -0.0428], "angle_as_laid_between_film_shortest_in_plane_bond_and_face_shortest_repeat_degrees": 0.0, "k_mesh": [5, 2, 1], "electron_barrier_with_HSE06_edges_eV": 1.49, "ceramic_HSE06_gap_on_its_mesh_eV": 5.29, "barrier_range_over_the_middle_atoms_eV": 0.58, "barrier_definition": "The bulk's HSE06 conduction edge, lined up on the electrostatic potential at the slab's middle atoms, less the slab's r²SCAN+rVV10 Fermi level. The range is the span of those atoms' line-ups. That span is between single sites of a thin, relaxed slab, and isn't the mean's error. In 173 test designs the innermost atoms alone moved the mean by at most about 0.25 eV.", "bulk_HSE06_and_r2SCAN_edges_seconds_on_16_CPUs": 36, "crystals": ["LaAlO₃ is indexed in R-3c, with a = 5.353 Å, c = 13.077 Å, as DFT relaxed it. It started from the Crystallography Open Database's entry 1521190, which PET-MAD relaxed first."], "structure_relaxed_by_PET_MAD": {"cell_angstrom": [[-2.028, 4.954, 0.0], [-12.102, -4.954, 0.0], [0.0, 0.0, 28.837]], "elements": ["O", "O", "O", "La", "La", "Al", "Al", "O", "O", "O", "O", "O", "O", "La", "La", "Al", "Al", "O", "O", "O", "O", "O", "O", "La", "La", "Al", "Al", "O", "O", "O", "O", "O", "O", "La", "La", "Al", "Al", "O", "O", "O", "O", "O", "O", "La", "La", "Al", "Al", "O", "O", "O", "O", "O", "O", "La", "La", "Al", "Al", "O", "O", "O", "W", "W", "W", "W", "W", "W", "W", "W", "W", "W", "W", "W", "W", "W", "W", "W", "W", "W", "W", "W", "W", "W", "W", "W", "W", "W", "W", "W", "W", "W", "W", "W", "W", "W", "W", "W", "W", "W", "W", "W"], "positions_angstrom": [[-9.143, -3.412, 5.501], [-4.887, 3.45, 5.5], [-2.165, 1.704, 6.619], [-9.204, 1.975, 6.414], [-1.154, -0.43, 6.414], [-4.099, -1.662, 6.667], [-12.167, 0.79, 6.666], [-8.427, -0.256, 6.62], [-12.676, -0.862, 6.94], [-5.618, -0.837, 6.94], [-6.52, 1.701, 7.312], [-11.534, -3.302, 7.31], [-11.018, 1.032, 8.05], [-4.028, 1.285, 8.011], [-10.05, -1.262, 8.011], [-1.026, 2.49, 7.869], [-7.066, -0.016, 7.87], [-3.108, -1.03, 8.05], [-7.554, -1.738, 8.636], [-2.582, 3.373, 8.636], [-1.46, 0.888, 8.992], [-8.498, 0.82, 8.993], [-5.961, 0.223, 9.473], [-11.146, -4.558, 9.594], [-7.12, 2.866, 9.595], [-10.082, 1.654, 9.596], [-2.006, -0.817, 9.596], [-12.173, -1.861, 9.473], [-4.518, 2.408, 10.194], [-9.612, -2.408, 10.194], [-10.545, 0.057, 10.495], [-3.461, -0.016, 10.526], [-2.999, 4.394, 11.152], [-8.036, -0.415, 11.02], [-2.023, 2.09, 11.007], [-5.025, 0.83, 11.08], [-11.107, -1.635, 11.035], [-7.101, -2.728, 11.11], [-11.655, -3.313, 11.717], [-6.607, 1.604, 11.798], [-5.446, -0.835, 11.998], [-12.581, -0.768, 11.893], [-10.1, -1.457, 12.744], [-2.998, -1.166, 12.796], [-11.055, 1.228, 12.66], [-14.146, 0.031, 12.674], [-6.096, -2.539, 12.717], [-4.137, 1.508, 12.714], [-8.67, 0.711, 13.245], [-1.536, 0.926, 13.303], [-2.462, 3.399, 13.519], [-7.584, -1.666, 13.426], [-7.084, 2.643, 14.32], [-12.162, -2.053, 13.946], [-6.078, 0.321, 14.04], [-9.031, -0.834, 14.121], [-2.915, 1.762, 14.141], [-10.914, -4.261, 14.142], [-3.689, 0.275, 14.873], [-10.645, -0.217, 15.065], [-11.207, -1.652, 16.698], [-9.333, 0.466, 16.593], [-10.359, -4.075, 16.129], [-8.199, -2.02, 16.666], [-6.33, -0.044, 16.84], [-4.223, 1.861, 16.614], [-7.292, 2.458, 16.338], [-3.202, -0.676, 16.625], [-13.246, -3.599, 16.757], [-14.344, -1.181, 16.645], [-12.774, -1.338, 18.831], [-10.785, 0.65, 18.83], [-11.748, -3.851, 18.842], [-9.764, -1.843, 18.842], [-7.76, 0.174, 18.891], [-5.739, 2.134, 18.849], [-6.747, -2.341, 18.868], [-4.72, -0.38, 18.857], [-2.703, 1.588, 18.852], [-1.676, -0.892, 18.856], [-11.279, -1.6, 21.102], [-9.264, 0.381, 21.102], [-10.265, -4.077, 21.102], [-8.25, -2.096, 21.102], [-6.235, -0.114, 21.102], [-4.22, 1.868, 21.102], [-7.249, 2.363, 21.102], [-3.206, -0.61, 21.102], [-13.294, -3.582, 21.102], [-14.308, -1.105, 21.102], [-12.793, -1.353, 23.337], [-10.778, 0.629, 23.337], [-11.779, -3.83, 23.337], [-9.764, -1.848, 23.337], [-7.75, 0.134, 23.337], [-5.735, 2.115, 23.337], [-6.736, -2.343, 23.337], [-4.721, -0.362, 23.337], [-2.706, 1.62, 23.337], [-1.692, -0.857, 23.337]]}, "structure_relaxed_by_DFT": {"cell_angstrom": [[-2.028, 4.954, 0.0], [-12.102, -4.954, 0.0], [0.0, 0.0, 28.837]], "elements": ["O", "O", "O", "La", "La", "Al", "Al", "O", "O", "O", "O", "O", "O", "La", "La", "Al", "Al", "O", "O", "O", "O", "O", "O", "La", "La", "Al", "Al", "O", "O", "O", "O", "O", "O", "La", "La", "Al", "Al", "O", "O", "O", "O", "O", "O", "La", "La", "Al", "Al", "O", "O", "O", "O", "O", "O", "La", "La", "Al", "Al", "O", "O", "O", "W", "W", "W", "W", "W", "W", "W", "W", "W", "W", "W", "W", "W", "W", "W", "W", "W", "W", "W", "W", "W", "W", "W", "W", "W", "W", "W", "W", "W", "W", "W", "W", "W", "W", "W", "W", "W", "W", "W", "W"], "positions_angstrom": [[-9.143, -3.412, 5.501], [-4.887, 3.45, 5.5], [-2.165, 1.704, 6.619], [-9.204, 1.975, 6.414], [-1.154, -0.43, 6.414], [-4.099, -1.662, 6.667], [-12.167, 0.79, 6.666], [-8.427, -0.256, 6.62], [-12.676, -0.862, 6.94], [-5.618, -0.837, 6.94], [-6.52, 1.701, 7.312], [-11.534, -3.302, 7.31], [-11.018, 1.032, 8.05], [-4.028, 1.285, 8.011], [-10.05, -1.262, 8.011], [-1.026, 2.49, 7.869], [-7.066, -0.016, 7.87], [-3.108, -1.03, 8.05], [-7.554, -1.738, 8.636], [-2.582, 3.373, 8.636], [-1.46, 0.888, 8.992], [-8.498, 0.82, 8.993], [-5.961, 0.223, 9.473], [-11.146, -4.558, 9.594], [-7.12, 2.866, 9.595], [-10.082, 1.654, 9.596], [-2.006, -0.817, 9.596], [-12.173, -1.861, 9.473], [-4.518, 2.408, 10.194], [-9.612, -2.408, 10.194], [-10.547, 0.061, 10.498], [-3.457, -0.007, 10.505], [-2.997, 4.379, 11.149], [-8.054, -0.422, 11.045], [-2.038, 2.084, 11.035], [-5.029, 0.826, 11.077], [-11.11, -1.632, 11.043], [-7.094, -2.721, 11.094], [-11.664, -3.32, 11.701], [-6.613, 1.598, 11.776], [-5.427, -0.835, 11.971], [-12.583, -0.771, 11.889], [-10.102, -1.455, 12.734], [-3.015, -1.169, 12.768], [-11.054, 1.234, 12.689], [-14.138, 0.028, 12.681], [-6.093, -2.532, 12.709], [-4.121, 1.512, 12.682], [-8.694, 0.72, 13.24], [-1.545, 0.918, 13.3], [-2.452, 3.402, 13.526], [-7.578, -1.634, 13.363], [-7.089, 2.643, 14.283], [-12.158, -2.073, 13.943], [-6.076, 0.33, 14.036], [-9.026, -0.845, 14.122], [-2.936, 1.768, 14.137], [-10.935, -4.272, 14.142], [-3.713, 0.254, 14.83], [-10.682, -0.218, 15.082], [-11.235, -1.673, 16.68], [-9.324, 0.452, 16.578], [-10.361, -4.087, 16.162], [-8.256, -2.036, 16.632], [-6.352, -0.037, 16.807], [-4.241, 1.824, 16.614], [-7.311, 2.464, 16.338], [-3.224, -0.689, 16.577], [-13.278, -3.68, 16.725], [-14.344, -1.232, 16.613], [-12.805, -1.37, 18.793], [-10.794, 0.633, 18.773], [-11.753, -3.869, 18.792], [-9.779, -1.876, 18.8], [-7.786, 0.153, 18.856], [-5.759, 2.111, 18.808], [-6.756, -2.366, 18.824], [-4.723, -0.406, 18.813], [-2.71, 1.548, 18.813], [-1.69, -0.931, 18.815], [-11.291, -1.627, 21.057], [-9.276, 0.354, 21.057], [-10.277, -4.104, 21.057], [-8.262, -2.123, 21.057], [-6.248, -0.141, 21.057], [-4.233, 1.841, 21.057], [-7.262, 2.336, 21.057], [-3.219, -0.636, 21.057], [-13.306, -3.609, 21.057], [-14.32, -1.132, 21.057], [-12.806, -1.38, 23.293], [-10.791, 0.602, 23.293], [-11.792, -3.857, 23.293], [-9.777, -1.875, 23.293], [-7.762, 0.107, 23.293], [-5.747, 2.088, 23.293], [-6.748, -2.37, 23.293], [-4.733, -0.389, 23.293], [-2.718, 1.593, 23.293], [-1.704, -0.884, 23.293]]}, "run_times": ["search of a film's placings with PET-MAD (100 atoms): 139 s on 16 vCPUs (AMD EPYC).", "r²SCAN+rVV10 relaxation of a slab, 5 runs (40 to 100 atoms): 90 to 400 s each on 16 vCPUs (AMD EPYC, Intel Xeon).", "r²SCAN+rVV10 levels of a slab (100 atoms): 69 s on 16 vCPUs (AMD EPYC)."]}